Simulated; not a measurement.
{"formula": "Sr2Ag4Ga3Sn", "space_group": "P-4m2", "property": "Mössbauer parameters", "of": {"nucleus": "119Sn"}, "method": {"name": "r²SCAN", "program": "dft", "known_error": "In our tests its isomer shifts missed 27 measured ones by 0.12 mm/s on average, and its splittings were typically a quarter off, and too large for tin(II)."}, "notes": ["The parameters are for atoms at rest. Velocities are for the γ ray of 23.87 keV. The splitting has the sign of eQVzz, for the excited level's tabulated quadrupole moment Q of −132 mb (Stone, IAEA, INDC(NDS)-0833, 2021).", "The isomer shift is against CaSnO₃ or SnO₂, from the density at the nucleus by a straight line that is fitted to the measured shifts of 27 sites. How well it ranks similar crystals hasn't been tested.", "Spin–orbit coupling is left out, which can move the gradients at and beside Sn. In our tests it moved some heavy elements' by next to nothing, and Bi's in Bi₂Se₃ by over half."], "structure": {"cell": {"a": 4.544, "c": 10.991}, "sites": [["Sr", "2g", 0, 0.5, 0.2436], ["Ag", "1a", 0, 0, 0], ["Ag", "1b", 0.5, 0.5, 0], ["Ag", "2g", 0, 0.5, 0.6458], ["Ga", "1c", 0.5, 0.5, 0.5], ["Ga", "2g", 0, 0.5, 0.8808], ["Sn", "1d", 0, 0, 0.5]], "relaxed_in": "r²SCAN", "starting_structure": "a calculated one from the Alexandria database"}, "values": {"sites": {"Sn": {"isomer_shift_mm_per_s": 2.05, "quadrupole_splitting_mm_per_s": 1.13, "Vzz_1e21_V_per_m2": -13.6, "asymmetry": 0, "Vzz_axis": "along c"}}}, "ground_state": {"method": "r²SCAN", "program": "dft", "energy_above_hull_meV_per_atom": 68, "magnetic_order": "none"}, "notes_on_the_results": {"notes": ["By Löwdin's projections, Sn's valence shell holds 1.42 s and 2.87 p electrons, of which the p orbital along the axis of Vzz holds 1.12 electrons, and the two across it 0.88 each on average. These counts move charge from anions to cations, so they compare only between sites with like neighbours, and to about 0.03 electron. In our tests such counts followed large changes of a gradient, but not always those of about 10%. In a few test crystals an s electron was worth about +3.6 mm/s of shift, and a p electron −0.4."]}, "run_times": {"this_property": ["r²SCAN single point with electric field gradients (10 atoms, 1,690 k-points): 25 s on 16 vCPUs (AMD EPYC).", "r²SCAN single point with electric field gradients (10 atoms, 784 k-points): 56 s on 4 vCPUs (AMD EPYC).", "r²SCAN single point (10 atoms, 384 k-points): 42 s on 4 vCPUs (AMD EPYC).", "Together these used 13 vCPU-minutes."]}}